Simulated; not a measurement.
{"formula": "RbBiO3", "space_group": "R-3", "property": "spin–orbit splittings at the band edges", "method": {"name": "r²SCAN with spin–orbit coupling", "program": "dft", "known_error": "In our tests on 11 semiconductors with no atom heavier than tellurium, r²SCAN's split-off energies were typically 5% under the measured ones (in Carrier and Wei, arXiv:cond-mat/0403409), while its gaps are usually too narrow, and its spin splittings have had only one test against measurement (Sakano et al., arXiv:1205.3005)."}, "notes": ["The bands, and so the gap, were made self-consistent with spin–orbit coupling, with no atom moved.", "The crystal has an inversion, which with time reversal keeps every level twofold, so no band's spins are split.", "Coordinates of k are in the reciprocal axes of the conventional cell.", "The remaining notes are on the crystal's structure and ground state.", "The gap in r²SCAN is typically 20 to 30% too narrow, by our tests."], "values": {"r²SCAN_gap_without_the_coupling_eV": 1.69, "r²SCAN_gap_with_the_coupling_eV": 1.72, "valence_top_at": "near k = (0.27, −0.19, 0.71)", "conduction_bottom_at": "Γ", "valence_spin_splitting_meV": 0, "valence_spin_splitting_coefficient_α_eV_Å": 0, "conduction_spin_splitting_meV": 0, "conduction_spin_splitting_coefficient_α_eV_Å": 0}, "structure": {"cell": {"a": 5.737, "c": 19.348}, "sites": [["Rb", "6c", 0, 0, 0.1391], ["Bi", "6c", 0, 0, 0.3365], ["O", "18f", 0.0061, 0.4094, 0.9367]], "relaxed_in": "r²SCAN", "starting_structure": "a calculated one from the Open Quantum Materials Database"}, "ground_state": {"method": "r²SCAN", "program": "dft", "energy_above_hull_meV_per_atom": 0, "magnetic_order": "none"}, "notes_on_the_results": {"notes": ["Without the coupling, neither edge is a threefold level that lies clear of the other bands, so no split-off energy is given."]}, "run_times": {"this_property": ["r²SCAN+SOC single point with band energies (10 atoms, 4×4×4 k-mesh, with a search for the band edges over many further k-points): 15 s on 16 vCPUs (Intel Xeon)."]}}